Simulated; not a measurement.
{"formula": "Hf5ZnIn3", "space_group": "P6_3/mcm", "property": "relaxed structure and formation energy", "method": {"name": "r²SCAN", "program": "dft", "known_error": "On alloys and other crystals with few anions or none in our tests, it missed measured formation enthalpies by 0.05 eV per atom and volumes by 1.5% on average. Its competing phases and elements may have used any of our builds. Put on one zero, their energies agreed within 0.13 meV per atom in nine of ten, but about one magnetic run in fifty ended in another state."}, "notes": ["A learned potential took the relaxation's first steps, and DFT finished it. No distortion of lower symmetry was looked for, except any that an order of spins or orbitals brings, so the crystal may be unstable against one.", "The values with spin–orbit coupling rest on a further run, with no atom moved and the spins started along c. All the others leave it out.", "The hull is built from a list of measured and predicted phases of these elements, in the same method. Most of those were relaxed by a learned potential and then loosely by DFT, which in a few left the potential's cell as it was.", "In our tests the cohesive energies of 22 transition metals missed by 0.4 eV per atom on average, and a compound carries its elements' errors in proportion.", "The states at the Fermi level are averaged over about 0.1 eV.", "A label such as Hf1 counts that element's sites, in the structure's order.", "The formation energy is relative to hcp Hf, hcp Zn and tetragonal In.", "Our list of phases has no other structure of this formula, so none was compared."], "caution": "Some of these results are doubtful; see the notes after them.", "structure": {"cell": {"a": 8.59, "c": 5.876}, "sites": [["Hf", "4d", "1/3", "2/3", 0], ["Hf", "6g", 0.2693, 0, 0.25], ["Zn", "2b", 0, 0, 0], ["In", "6g", 0.6173, 0, 0.25]], "relaxed_in": "r²SCAN", "before_relaxation": {"source": "a guess, made by putting other elements into another crystal's structure, and relaxing or resizing it with learned potentials", "space_group": "P6_3/mcm", "cell": {"a": 8.572, "c": 5.843}, "sites": [["Hf", "4d", "1/3", "2/3", 0], ["Hf", "6g", 0.27, 0, 0.25], ["Zn", "2b", 0, 0, 0], ["In", "6g", 0.6185, 0, 0.25]]}}, "values": {"formation_energy_eV_per_atom": -0.241, "energy_above_hull_meV_per_atom": 4, "cohesive_energy_eV_per_atom": 4.74, "band_gap_eV": 0.0, "states_at_fermi_level_per_eV_per_atom": 0.6, "unenhanced_sommerfeld_coefficient_mJ_per_K2_per_mol_of_atoms": 1.42, "density_g_per_cm3": 11.52, "volume_Å3_per_atom": 20.86, "magnetic_order": "antiferromagnetic", "kind_of_order_is_decided_in_this_method": true, "net_moment_μB_per_formula_unit": 0.0, "formation_energy_with_spin_orbit_eV_per_atom": -0.244, "band_gap_with_spin_orbit_eV": 0.0, "states_at_fermi_level_with_spin_orbit_per_eV_per_atom": 0.61, "dimensions_of_bonding": 3, "is_polar": false, "nearest_neighbours_Å": {"Hf–Zn": 2.74, "Hf–In": 2.92, "Hf–Hf": 2.94}, "neighbours": {"Hf1": "8 Hf (2 at 2.94 and 6 at 3.50 Å) and 6 In at 3.05 Å", "Hf2": "2 Zn at 2.74 Å, 5 In (2 at 2.92, 1 at 2.99 and 2 at 3.10 Å) and 8 Hf (4 at 3.50 and 4 at 3.74 Å)", "Zn": "6 Hf at 2.74 Å and 2 Zn at 2.94 Å", "In": "9 Hf at 2.92 to 3.10 Å"}, "shortest_distances_of_other_pairs_Å": {"In–In": 3.56, "Zn–In": 3.6}, "lowest_mixture_of_other_formulas": [{"formula": "Hf5In3", "space_group": "P4/mmm", "share_of_atoms": 0.667, "formation_energy_eV_per_atom": -0.231, "structure_is_from": "Alexandria"}, {"formula": "HfIn", "space_group": "P4/mmm", "share_of_atoms": 0.167, "formation_energy_eV_per_atom": -0.257, "structure_is_by_analogy": true}, {"formula": "HfZn2", "space_group": "Fd-3m", "share_of_atoms": 0.167, "formation_energy_eV_per_atom": -0.288, "structure_is_from": "the Materials Project"}], "energy_above_that_mixture_meV_per_atom": 4}, "notes_on_the_results": {"notes": ["The relaxed crystal is itself among the listed phases, one built by analogy with a form of Zr₅ZnSn₃.", "Only some starts reach its moments, and DFT often gives such a metal moments that the real one lacks, so this one's may not be real."]}, "run_times": {"relaxation_and_ground_state": ["The learned potential PET-MAD, first guess at the structure, which DFT may not use (18 atoms): 9 s on 4 vCPUs (Intel Xeon).", "r²SCAN single point, 8 runs (18 atoms): from 32 s (96 k-points, light settings) to 3.0 min (96 k-points, spin-polarised, light settings) on 4 vCPUs (Intel Xeon), summing to 12 min.", "r²SCAN single point, 20 runs: from 21 s (18 atoms, 96 k-points, spin-polarised, light settings) to 3.1 min (36 atoms, 48 k-points, spin-polarised, light settings) on 16 vCPUs (Intel Xeon), summing to 24 min.", "r²SCAN relaxation, 6 runs: from 16 s (18 atoms, 175 k-points, 5 steps) to 5.5 min (36 atoms, 100 k-points, spin-polarised, 5 steps) on 16 vCPUs, summing to 13 min.", "r²SCAN single point with band energies (36 atoms, 180 k-points, bands at 48 k-points, spin-polarised): 7.3 min on 16 vCPUs (Intel Xeon).", "r²SCAN single point with density of states (36 atoms, 48 k-points, 384-point k-mesh for the density of states, spin-polarised): 2.2 min on 16 vCPUs (Intel Xeon).", "r²SCAN+SOC single point with density of states (36 atoms, 48 k-points, 384-point k-mesh for the density of states): 5.8 min on 16 vCPUs (Intel Xeon).", "Together these used 15 vCPU-hours."]}}